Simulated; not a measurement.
{"formula": "RbPbIBr2", "space_group": "P4/mbm", "property": "electric field gradients and quadrupole couplings", "method": {"name": "r²SCAN+rVV10", "program": "dft", "known_error": "In our tests on 74 crystals, 83 quadrupole couplings of various elements lay typically 10% from the measured ones, and within 25% four times in five, though small ones can be far off."}, "notes": ["The gradients are for atoms at rest. Vzz is the tensor's principal value of largest size. A coupling is the size of eQVzz/h, for the isotope's tabulated quadrupole moment Q (Stone, IAEA, INDC(NDS)-0833, 2021).", "Spin–orbit coupling is left out, which can move the gradients at and beside Pb and I. In our tests it moved some heavy elements' by next to nothing, and Bi's in Bi₂Se₃ by over half.", "We haven't compared a gradient at Pb with measurement, so the known error doesn't cover it.", "The remaining notes are on the crystal's structure and ground state.", "Without spin–orbit coupling, the gap in r²SCAN+rVV10 of a compound of Pb, Bi or Po can be far wider than the real one, as it is in PbTe and Bi₂Te₃.", "With spin–orbit coupling a gap in r²SCAN+rVV10 is usually too narrow, so it needn't be nearer the real one than the gap without."], "caution": "Some of these results are doubtful; see the notes after them.", "structure": {"cell": {"a": 7.981, "c": 6.326}, "sites": [["Rb", "2c", 0, 0.5, 0.5], ["Pb", "2a", 0, 0, 0], ["I", "2b", 0, 0, 0.5], ["Br", "4g", 0.1664, 0.6664, 0]], "relaxed_in": "r²SCAN+rVV10", "starting_structure": "a calculated one, made by putting other elements into a structure from the Materials Project or the Crystallography Open Database and relaxing it with the learned potential PET-OMat"}, "values": {"sites": {"Rb": {"Vzz_1e21_V_per_m2": 2.24, "asymmetry": 0.8, "isotope": "87Rb", "quadrupole_coupling_size_MHz": 7.23, "highest_NQR_line_MHz": 3.99}, "Pb": {"Vzz_1e21_V_per_m2": -0.69, "asymmetry": 0.0}, "I": {"Vzz_1e21_V_per_m2": 27.1, "asymmetry": 0.0, "isotope": "127I", "quadrupole_coupling_size_MHz": 451, "highest_NQR_line_MHz": 135}, "Br": {"Vzz_1e21_V_per_m2": 17.6, "asymmetry": 0.17, "Vzz_axis": "at right angles to c", "isotope": "79Br", "quadrupole_coupling_size_MHz": 132, "highest_NQR_line_MHz": 66.2}}}, "ground_state": {"method": "r²SCAN+rVV10", "program": "dft", "energy_above_hull_meV_per_atom": 41, "magnetic_order": "none"}, "notes_on_the_results": {"notes": ["By Löwdin's projections, Br's p orbital along the axis of Vzz holds 1.69 electrons, and the two across it 1.92 each on average. These counts move charge from anions to cations, so they compare only between sites with like neighbours, and to about 0.03 electron. In our tests such counts followed large changes of a gradient, but not always those of about 10%.", "Where the asymmetry is near 1, Vzz's sign and axis say little."]}, "run_times": {"this_property": ["r²SCAN+rVV10 single point with electric field gradients (10 atoms, 96 k-points): 24 s on 4 vCPUs (Intel Xeon).", "r²SCAN+rVV10 single point (10 atoms, 96 k-points): 31 s on 4 vCPUs (Intel Xeon).", "Together these used 3.7 vCPU-minutes."]}}